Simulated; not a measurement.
{"formula": "Sc6CoGa5", "space_group": "Cmmm", "property": "orbital make-up of the electronic states", "method": {"name": "r²SCAN, with Löwdin's projections of the states", "program": "our DFT code", "known_error": "In our tests on 61 crystals, our DFT code and VASP agreed within 0.05 eV on a centre and 1 point on a share nine times in ten, but another choice of orbitals often changes a share by 10 to 60% of itself, and typically moves a centre by 0.1 eV, or by 0.3 for an early metal's d and 0.7 for a metal's p."}, "notes": ["Our DFT code projects the states on free atoms' orbitals, made orthogonal by Löwdin's method, and our own script averages over energy, so counts and shares are approximate.", "A shell's centre is the mean energy of the middle 80% of its filled states, over all its element's atoms, and its marks are the means around their 10% and 90% points. Its count includes its share of the bonds, so a formally empty shell has one too.", "Energies are from the Fermi level, and states are counted down to −12 eV, or −17 for Sc 3d, Ga 4s and Ga 4p. A shell may have gaps between its marks, so its centre is a mean and needn't be a level. Weight in a distant band can pull a mark far out, and the centre too.", "Densities of states are of both spins, and are converged to about 5%, except beside narrow peaks and in dips. Those at the Fermi level are averaged over about 0.1 eV, so beside a steep edge they take in its tail.", "The rest of the states lies in shells that aren't named, such as most elements' outer s, or in no orbital, as between the atoms. Most metals' empty p shells aren't projected on, so their neighbours' counts and shares take in part of that weight.", "The d shell of Sc is wide enough to take in part of the neighbours' states, so its weight in the filled states and at the Fermi level can be too high.", "The remaining notes are on the crystal's structure and ground state.", "r²SCAN puts the magnetic metals Cr, Fe and Co too low in energy beside many of their compounds, so one that has been made can seem unstable, most of all where that element is among its competing phases.", "r²SCAN can give a metal moments that are too large, or that the real one lacks, and can choose the wrong order."], "caution": "The crystal's structure or ground state is in some doubt; see the notes after the results.", "values": {"filled_shells": {"Sc 3d": {"electrons_per_atom": 1.9, "centre_eV": -1.93, "lower_mark_eV": -5.5, "upper_mark_eV": -0.3}, "Co 3d": {"electrons_per_atom": 7.7, "centre_eV": -2.4, "lower_mark_eV": -3.6, "upper_mark_eV": -1.4}, "Ga 4s": {"electrons_per_atom": 1.2, "centre_eV": -6.73, "lower_mark_eV": -8.4, "upper_mark_eV": -3.7}, "Ga 4p": {"electrons_per_atom": 2.5, "centre_eV": -2.53, "lower_mark_eV": -5.8, "upper_mark_eV": -0.9}}, "states_at_the_fermi_level_per_eV_per_atom": 0.45, "mean_states_per_eV_per_atom_in_ranges_from_the_fermi_level": {"−1.5 to 0 eV": 0.51, "−0.3 to 0 eV": 0.42, "0 to 0.3 eV": 0.41, "0 to 1.5 eV": 0.95}, "shares_at_the_fermi_level_percent": {"Sc 3d": 75, "Ga 4p": 14, "Co 3d": 3, "Ga 4s": 2, "the rest": 5}, "states_at_the_fermi_level_per_eV_per_atom_of_its_element": {"Sc 3d": 0.68, "Co 3d": 0.19, "Ga 4s": 0.02, "Ga 4p": 0.15}}, "structure": {"cell": {"a": 4.683, "b": 14.07, "c": 6.636}, "sites": [["Sc", "4k", 0, 0, 0.2473], ["Sc", "8n", 0, 0.3356, 0.2448], ["Co", "2b", 0.5, 0, 0], ["Ga", "2c", 0.5, 0, 0.5], ["Ga", "4i", 0, 0.1611, 0], ["Ga", "4j", 0, 0.1684, 0.5]], "relaxed_in": "r²SCAN", "starting_structure": "a calculated one from the Alexandria database"}, "ground_state": {"method": "r²SCAN", "program": "our DFT code", "energy_above_hull_meV_per_atom": 19, "magnetic_order": "ferromagnetic", "kind_of_order_is_decided_in_this_method": false}, "notes_on_the_results": {"notes": ["Within 1.5 eV of the Fermi level the density of states, per eV and atom and averaged over about 0.1 eV, is highest (1.60) at +1.35 eV. Within 1.5 eV of the Fermi level it is lowest (0.37) at +0.40 eV.", "The remaining notes are on the crystal's structure and ground state.", "The magnetic order is undecided, since the lowest states are too close to rank with confidence."]}, "run_times": {"this_property": ["Our DFT code, r²SCAN single point with density of states (12 atoms, 384 k-points, 2,250-point k-mesh for the density of states, spin-polarised): 1.9 min on 16 vCPUs (AMD EPYC)."]}}